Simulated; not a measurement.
{"formula": "Ti3AlC2", "space_group": "P6_3/mmc", "property": "relaxed structure and ground state", "method": {"name": "SCAN", "program": "VASP 6.6.1", "in_general": "The crystal is relaxed with density functional theory in VASP, a plane-wave PAW code, using SCAN, a meta-GGA functional, with spin. DFT starts from a learned potential's guess (PET-MAD or PET-OMat) where that lies near the starting structure, and from the starting structure too where the guess goes far. A few collinear magnetic orders are tried wherever a moment survives, and the relaxation keeps the starting symmetry unless such an order lowers it. All this is at 0 K, for perfectly ordered crystals, without zero-point energy, spin–orbit coupling, a Hubbard U or long-range dispersion forces. VASP gives the energies, forces and stresses, and our own optimiser moves the atoms and the cell, with the stress corrected for the finite cutoff."}, "values": {"volume_Å3_per_atom": 12.6, "density_g_per_cm3": 4.27, "formation_energy_eV_per_atom": -0.884, "band_gap_eV": 0.0, "magnetic_order": "none"}, "structure": {"cell": {"a": 3.064, "c": 18.59}, "sites": [["Ti", "2a", 0, 0, 0], ["Ti", "4f", "1/3", "2/3", 0.127], ["Al", "2b", 0, 0, 0.25], ["C", "4f", "1/3", "2/3", 0.5694]], "relaxed_in": "SCAN", "starting_structure": "a calculated one from the Materials Project", "before_relaxation": {"space_group": "P6_3/mmc", "cell": {"a": 3.072, "c": 18.624}, "sites": [["Ti", "2a", 0, 0, 0], ["Ti", "4f", "1/3", "2/3", 0.1274], ["Al", "2b", 0, 0, 0.25], ["C", "4f", "1/3", "2/3", 0.5695]]}}, "notes_on_the_results": {"notes": ["Relaxed Ti₃AlC₂: space group P6_3/mmc, 12 atoms in the primitive cell, 12.60 Å³ per atom, 4.27 g/cm³", "Neighbours: Ti1 has 6 C at 2.19 Å and 12 Ti (6 at 2.95 and 6 at 3.06 Å) [TiC₆ octahedron]. Ti2 has 3 C at 2.07 Å, 3 Al at 2.89 Å and 9 Ti (3 at 2.95 and 6 at 3.06 Å). Al has 6 Ti at 2.89 Å and 6 Al at 3.06 Å [anticuboctahedron]. C has 6 Ti (3 at 2.07 and 3 at 2.19 Å) [CTi₆ octahedron, angles 88 to 96°].", "Formation energy: −0.884 eV per atom, from ω-Ti (space group P6/mmm, ferrimagnetic in SCAN, unlike the real metal; SCAN puts this form 27 meV per atom lower than hcp Ti), fcc Al (space group Fm-3m) and graphite (space group P6_3/mmc).", "Magnetism: no moments. No lower state came from starting with parallel spins.", "Band gap (SCAN): none, so it is a metal. Its electrons could fill whole bands, but these overlap the next by at least 1.90 eV. The density of states at the Fermi level, averaged over about 0.1 eV, is 0.27 per eV per atom."]}, "run_times": {"this_calculation": ["VASP, SCAN single point, 4 runs (12 atoms): from 2.3 min (36 k-points, spin-polarised, light settings) to 9.3 min (200 k-points, spin-polarised, light settings) on 4 vCPUs (AMD EPYC), summing to 22 min.", "The learned potential PET-OMat, finite-difference Hessian to precondition DFT's relaxation (12 atoms): 12 s on 4 vCPUs (AMD EPYC).", "VASP, SCAN relaxation (12 atoms, 200 k-points, 3 steps): 5.2 min on 16 vCPUs (AMD EPYC).", "VASP, SCAN single point with band energies (12 atoms, 507 k-points, bands at 90 k-points): 4.8 min on 16 vCPUs (AMD EPYC).", "Together these used 4.2 vCPU-hours."]}}